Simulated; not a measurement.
{"formula": "Na2LiAg3Cl6", "space_group": "C2/m", "property": "spin–orbit splittings at the band edges", "method": {"name": "r²SCAN with spin–orbit coupling", "program": "dft", "known_error": "In our tests on 11 semiconductors with no atom heavier than tellurium, r²SCAN's split-off energies were typically 5% under the measured ones (in Carrier and Wei, arXiv:cond-mat/0403409), while its gaps are usually too narrow, and its spin splittings have had only one test against measurement (Sakano et al., arXiv:1205.3005)."}, "notes": ["The bands, and so the gap, were made self-consistent with spin–orbit coupling, with no atom moved.", "The crystal has an inversion, which with time reversal keeps every level twofold, so no band's spins are split.", "Coordinates of k are in the reciprocal axes of the conventional cell.", "The remaining notes are on the crystal's structure and ground state.", "r²SCAN puts Cu's and Ag's filled d levels too high, so such a compound's gap is typically 1 to 2 eV too narrow, and can close."], "structure": {"cell": {"a": 6.771, "b": 11.741, "c": 6.709, "beta": 109.63}, "sites": [["Na", "4g", 0, 0.3335, 0], ["Li", "2a", 0, 0, 0], ["Ag", "2d", 0, 0.5, 0.5], ["Ag", "4h", 0, 0.1686, 0.5], ["Cl", "4i", 0.237, 0, 0.7627], ["Cl", "8j", 0.2426, 0.1603, 0.2465]], "relaxed_in": "r²SCAN", "starting_structure": "a calculated one from the Alexandria database"}, "values": {"r²SCAN_gap_without_the_coupling_eV": 3.11, "r²SCAN_gap_with_the_coupling_eV": 3.07, "valence_top_at": "zone-boundary point k = (0, 1, 0)", "conduction_bottom_at": "Γ", "valence_spin_splitting_meV": 0, "valence_spin_splitting_coefficient_α_eV_Å": 0, "conduction_spin_splitting_meV": 0, "conduction_spin_splitting_coefficient_α_eV_Å": 0}, "ground_state": {"method": "r²SCAN", "program": "dft", "energy_above_hull_meV_per_atom": 17, "magnetic_order": "none"}, "notes_on_the_results": {"notes": ["Without the coupling, neither edge is a threefold level that lies clear of the other bands, so no split-off energy is given."]}, "run_times": {"this_property": ["r²SCAN+SOC single point with band energies (12 atoms, 36 k-points, with a search for the band edges over many further k-points): 20 s on 16 vCPUs (Intel Xeon)."]}}